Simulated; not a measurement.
{"formula": "Rb3Sb2Br9", "space_group": "P-3m1", "property": "Seebeck coefficient against doping and temperature", "of": {"carriers": "holes"}, "method": {"name": "Boltzmann equation at a constant relaxation time, on HSE06's bands with spin–orbit coupling, as our own script fitted them to its levels and r²SCAN's", "program": "The DFT code and BoltzTraP2 26.3.1", "known_error": "In our only tests with gaps over 1 eV in r²SCAN, on three oxides and TiCoSb, whose gaps reach 2.2 eV, it fell short of all 14 measured coefficients, typically by a third. Our checks add no k-points between the lines that a note describes, so a value can occasionally be off by several times what they show, above all where many bands cross near an edge, as in a supercell."}, "notes": ["Each mass is that of one parabolic band with as many holes and the same conductivity or Seebeck coefficient.", "The values without an axis are for grains of all orientations side by side.", "While one sign of carrier conducts, the coefficient depends on how the relaxation time changes with energy, and not on its length. The second set of values has scattering in proportion to the density of states, which in doped crystals missed measurements by more, nearly always falling short, and sometimes had the wrong sign.", "The highest power factor is sought among the dopings of 10¹⁷ to 10²¹ per cm³ that give the coefficient the carriers' own sign, and leave the Fermi level within 0.5 eV of the gap.", "Doping only moves the Fermi level in the static crystal's bands, which is crude at 10²¹ per cm³. Phonon drag and polarons are left out, and whether the crystal can be so doped or so heated isn't calculated.", "The remaining notes are on the crystal's structure and ground state.", "A real form can lie above another if it is made at high pressure or temperature. DFT can also misrank two forms, as r²SCAN puts rutile above anatase, and hcp Co above bcc.", "The gap of a halide in r²SCAN+rVV10 is typically 25 to 35% too narrow, by our tests.", "With spin–orbit coupling a gap in r²SCAN+rVV10 is usually too narrow, so it needn't be nearer the real one than the gap without."], "caution": "The crystal's structure or ground state is in some doubt; see the notes after the results.", "structure": {"cell": {"a": 7.736, "c": 9.597}, "sites": [["Rb", "1a", 0, 0, 0], ["Rb", "2d", "1/3", "2/3", 0.3329], ["Sb", "2d", "1/3", "2/3", 0.8072], ["Br", "3e", 0.5, 0, 0], ["Br", "6i", 0.1658, 0.8342, 0.6582]], "relaxed_in": "r²SCAN+rVV10", "starting_structure": "a calculated one from the Materials Project"}, "values": {"net_doping_per_cm3": [1e+18, 1e+19, 1e+20, 1e+21], "seebeck_coefficient_microvolt_per_K": {"300 K": [532, 333, 140, 25], "600 K": [599, 400, 205, 45], "900 K": [637, 439, 242, 57]}, "seebeck_coefficient_with_scattering_by_density_of_states_microvolt_per_K": {"300 K": [520, 321, 126, -1], "600 K": [575, 377, 179, 4], "900 K": [606, 408, 209, 17]}, "seebeck_coefficient_by_axis_microvolt_per_K": {"a": {"300 K": [566, 367, 168, 38], "600 K": [632, 434, 235, 67], "900 K": [670, 471, 273, 82]}, "c": {"300 K": [519, 320, 127, 9], "600 K": [580, 382, 185, 13], "900 K": [613, 415, 217, 21]}}, "conductivity_over_relaxation_time_1e18_per_ohm_m_s": {"300 K": [0.034, 0.34, 3.4, 26], "600 K": [0.033, 0.33, 3.2, 24], "900 K": [0.03, 0.3, 3.0, 22]}, "conductivity_over_relaxation_time_by_axis_1e18_per_ohm_m_s": {"a": {"300 K": [0.014, 0.14, 1.6, 22], "600 K": [0.018, 0.18, 1.9, 21], "900 K": [0.019, 0.19, 2.0, 19]}, "c": {"300 K": [0.074, 0.73, 6.9, 34], "600 K": [0.063, 0.63, 5.9, 31], "900 K": [0.053, 0.53, 5.0, 26]}}, "fermi_level_below_the_valence_band_top_eV": {"300 K": [-0.11, -0.05, 0.03, 0.29], "600 K": [-0.25, -0.13, 0.0, 0.27], "900 K": [-0.42, -0.24, -0.05, 0.26]}, "conductivity_mass_in_electron_masses": {"300 K": [0.83, 0.83, 0.83, 1.1], "600 K": [0.86, 0.86, 0.87, 1.2], "900 K": [0.93, 0.93, 0.95, 1.3]}, "seebeck_mass_in_electron_masses": {"300 K": [1.3, 1.3, 1.2, 0.84], "600 K": [1.1, 1.1, 1.1, 0.75], "900 K": [1.0, 1.0, 0.98, 0.65]}, "highest_power_factor_over_relaxation_time_1e10_W_per_m_K2_s": {"300 K": 6.8, "600 K": 14, "900 K": 20}, "doping_at_that_power_factor_per_cm3": {"300 K": 8e+19, "600 K": 2e+20, "900 K": 2e+20}, "seebeck_coefficient_at_that_power_factor_microvolt_per_K": {"300 K": 162, "600 K": 164, "900 K": 174}, "gap_of_these_bands_eV": 2.2}, "ground_state": {"method": "r²SCAN+rVV10", "program": "dft", "energy_above_hull_meV_per_atom": 14, "magnetic_order": "none"}, "notes_on_the_results": {"notes": ["The bands are r²SCAN's, corrected by a fit to HSE06's own levels at 33 k-points. Near the edges the fit misses a point that is left out of it by about 1 meV, on average.", "The bands have a gap of 2.20 eV, against a gap of 1.87 eV in r²SCAN with spin–orbit coupling.", "Within 0.3 eV of their top, the valence bands have maxima at Γ (one valley).", "The sums count the calculated bands' states within 1.2 eV of the band edges, with BoltzTraP2's limit on the Fermi function's argument (fd._FD_XMAX) set to 60. For the second set, our script finds the mean squared velocity at each energy in bins of 0.005 meV, on up to eight randomly shifted k-meshes.", "BoltzTraP2 interpolated the bands from 278 k-points that symmetry leaves distinct, and misses further points near the edges by about 1 meV. The crystal's lattice planes lie up to 9.6 Å apart, so each k-point near a band edge was put on a line of 16 across the zone, at right angles to those planes. As a check, the sums were repeated with lines of half as many, and with a Fourier series that is smoother from one line to the next, each time with other random shifts. That changes the given tables of Seebeck coefficients and conductivities by 1% or less, with a coefficient's size taken as at least 86 μV/K and at most 500.", "The remaining notes are on the crystal's structure and ground state.", "The crystal lies 14 meV per atom above another structure of this formula, one from the Materials Project in space group P2_1/c."]}, "run_times": {"this_property": ["r²SCAN single point, 2 runs (14 atoms): 11 s (18 k-points) and 17 s (100 k-points) on 4 vCPUs (Intel Xeon).", "r²SCAN single point with band energies (14 atoms, 18 k-points, bands at 44 k-points): 6 s on 16 vCPUs (AMD EPYC).", "r²SCAN single point with band energies, 2 runs (14 atoms, 18 k-points): 15 s (bands at 12 k-points) and 17 s (bands at 16 k-points) on 4 vCPUs (Intel Xeon).", "r²SCAN+SOC single point with band energies, 5 runs (14 atoms, 18 k-points): from 9 s (bands at 3 k-points) to 67 s (bands at 80 k-points) on 16 vCPUs (Intel Xeon), summing to 2.6 min.", "Gaussian-process model of a hybrid's correction to the bands, 3 runs: 1 to 2 s each on 4 vCPUs (AMD EPYC), summing to 4 s.", "HSE06+SOC single point with band energies, 2 runs (14 atoms, 9 k-points, light settings): 6.0 min (bands at 18 k-points) and 6.3 min (bands at 12 k-points) on 16 vCPUs (Intel Xeon).", "r²SCAN+SOC single point with band energies, 2 runs (14 atoms, 18 k-points): 2.1 min (bands at 88 k-points) and 2.1 min (bands at 87 k-points) on 16 vCPUs (Intel Xeon).", "BoltzTraP2, band interpolation and Boltzmann transport, 3 runs (14 atoms, 5 bands): from 5 s to 5 s (both of those: 278 irreducible k-points) on 4 vCPUs (AMD EPYC), summing to 15 s.", "BoltzTraP2, band interpolation and search for valleys (14 atoms, 5 bands, 109 irreducible k-points): 2 s on 4 vCPUs (AMD EPYC).", "Together these used 5.2 vCPU-hours."]}}